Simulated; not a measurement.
{"formula": "PbC2O4", "space_group": "P-1", "property": "dielectric response", "method": {"name": "r²SCAN perturbation theory for the field, and r²SCAN+rVV10 finite displacements for the vibrations, at 0 K", "program": "dft", "known_error": "In our tests of r²SCAN on salts of Pb or Bi, without spin–orbit coupling, the static permittivity was typically 17% from the measured one and up to 68% (12 crystals), and no electronic permittivity under 10 was compared with a measurement."}, "notes": ["The indices and the reflectance, at normal incidence, hold well below the gap and above the vibrations, and the polarisability is by Clausius and Mossotti's relation. A single permittivity is a mean over directions, and the single index and the reflectance follow from the mean electronic permittivity. The principal indices are listed lowest first, and the birefringence is their spread.", "Tensors have x along a and y in the plane of a and b, and a Born tensor is that of the atom at its site's listed position, with a row for each direction of the field. An element's sites are numbered in the structure's order.", "The listed frequencies are harmonic, at Γ and transverse, with each degenerate set given once. Stability away from Γ wasn't calculated.", "The remaining notes are on the crystal's structure and ground state.", "The gap in r²SCAN+rVV10 is typically 20 to 30% too narrow, by our tests."], "values": {"static_permittivity": 12.6, "electronic_permittivity": 3.56, "ionic_permittivity": 9.05, "refractive_index": 1.89, "principal_refractive_indices": [1.777, 1.888, 1.988], "birefringence": 0.21, "reflectance_below_the_gap": 0.094, "electronic_polarisability_Å3_per_formula_unit": 9.84, "static_permittivity_tensor": [[10.9, -2.5, 0], [-2.5, 12.6, 0.3], [0, 0.3, 14.3]], "electronic_permittivity_tensor": [[3.56, -0.02, -0.07], [-0.02, 3.93, 0.11], [-0.07, 0.11, 3.18]], "born_charges_e": [{"site": "Pb", "mean": 3.33, "tensor": [[3.22, -0.2, 0.05], [-0.27, 3.52, 0.19], [-0.11, 0.14, 3.24]]}, {"site": "C1", "mean": 1.65, "tensor": [[0.93, -0.29, 0.12], [0, 3.29, 0.84], [0.12, 0.81, 0.74]]}, {"site": "C2", "mean": 1.63, "tensor": [[2.26, 0.74, -0.83], [0.78, 1.59, -0.5], [-0.56, -0.37, 1.04]]}, {"site": "O1", "mean": -1.55, "tensor": [[-1.12, 0.15, 0.01], [-0.44, -2.36, -0.83], [-0.24, -0.66, -1.18]]}, {"site": "O2", "mean": -1.65, "tensor": [[-2.3, -0.14, 0.42], [-0.61, -1.34, 0.44], [0.54, 0.39, -1.32]]}, {"site": "O3", "mean": -1.78, "tensor": [[-1.22, 0.54, -0.4], [0.92, -2.82, -0.23], [-0.34, -0.61, -1.3]]}, {"site": "O4", "mean": -1.63, "tensor": [[-1.77, -0.81, 0.62], [-0.37, -1.88, 0.09], [0.58, 0.31, -1.23]]}], "infrared_active_frequencies_cm-1": [77, 106, 117, 132, 156, 177, 198, 243, 374, 395, 488, 517, 773, 783, 1325, 1350, 1596, 1605], "permittivity_that_each_adds": [2.75, 1.95, 1.14, 1.33, 0.88, 0.04, 0.25, 0.12, 0.04, 0.05, 0.08, 0.06, 0.03, 0.03, 0.04, 0.01, 0.09, 0.15], "other_optical_frequencies_cm-1": [64, 80, 94, 107, 139, 176, 205, 212, 253, 486, 502, 594, 594, 851, 853, 894, 921, 1438, 1482, 1606, 1614], "highest_polar_longitudinal_frequency_cm-1": 1703}, "structure": {"cell": {"a": 5.426, "b": 5.559, "c": 6.874, "alpha": 70.61, "beta": 88.91, "gamma": 67.35}, "sites": [["Pb", "2i", 0.2301, 0.0882, 0.2426], ["C", "2i", 0.148, 0.4511, 0.5476], ["C", "2i", 0.375, 0.6238, 0.0041], ["O", "2i", 0.1975, 0.5886, 0.6403], ["O", "2i", 0.1831, 0.575, 0.0881], ["O", "2i", 0.3188, 0.2361, 0.5219], ["O", "2i", 0.3746, 0.8621, 0.925]], "relaxed_in": "r²SCAN+rVV10", "starting_structure": "a calculated one from the Materials Project"}, "ground_state": {"method": "r²SCAN+rVV10", "program": "dft", "energy_above_hull_meV_per_atom": 70, "magnetic_order": "none"}, "notes_on_the_results": {"notes": ["Of the 9.05 that the ions add to the mean permittivity, 2.75 comes from the vibration at 77 cm⁻¹ (kinetic energy 57% O, 24% Pb and 19% C), 1.95 from that at 106 cm⁻¹ (65% O, 20% C and 14% Pb) and 1.33 from that at 132 cm⁻¹ (59% O, 21% Pb and 20% C). The polar vibrations' mean frequency, weighted by what each adds and taken over inverse squares, is 104 cm⁻¹.", "The lowest optical vibration's kinetic energy is 91% Pb, and the highest one's 75% C and 25% O.", "The structure's symmetry forbids piezoelectricity."]}, "run_times": {"this_property": ["r²SCAN+rVV10 finite-difference Γ-point phonons with their ground state (14 atoms, 60 k-points): 2.1 min on 16 vCPUs (Intel Xeon).", "r²SCAN DFPT permittivity and Born charges with their ground state (14 atoms, 60 k-points, further k-points of its own for the field's response): 21 s on 4 vCPUs (AMD EPYC 9R45).", "Together these used 35 vCPU-minutes."]}}